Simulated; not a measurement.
{"formula": "MgB2C2", "space_group": "Cmce", "property": "surface energy and band edges", "of": {"face": "(1 1 1)", "termination": "B, with C at 0.37 Å, B at 0.70 Å, C at 0.86 Å and BC at 1.45 Å beneath it as cut"}, "method": {"name": "r²SCAN on a slab, with HSE06 for the band edges that are marked so", "program": "dft", "known_error": "In our tests on ten faces, ionisation energies were on average 0.4 eV off in HSE06 and 0.8 in r²SCAN, and up to 1.1 and 1.7 too low (MgO), and seven faces' affinities 0.3 and 0.4 eV off on average, and up to 0.9 and 1.2; the surface energy is untested."}, "notes": ["The cut isn't flat, but goes round some atoms.", "The slab is bare and stoichiometric. A learned potential (PET-OMat) chose its cut and starting positions, from which r²SCAN relaxed it, with its middle held. A reconstruction may have been missed.", "The remaining notes are on the crystal's structure and ground state.", "The gap in r²SCAN is typically 20 to 30% too narrow, by our tests."], "values": {"surface_energy_J_per_m2": 1.94, "ionisation_energy_eV": 4.67, "electron_affinity_eV": 3.38, "ionisation_energy_hse06_eV": 5.08, "electron_affinity_hse06_eV": 3.19, "gap_at_face_eV": 1.3, "tensile_surface_stress_averaged_over_directions_N_per_m": 0.1, "outer_atoms_move_out_from_slab_middle_A": {"B": -0.17}}, "structure": {"cell": {"a": 10.881, "b": 9.429, "c": 7.413}, "sites": [["Mg", "8d", 0.1523, 0, 0], ["Mg", "8f", 0, 0.221, 0.4893], ["B", "8e", 0.25, 0.0941, 0.25], ["B", "8f", 0, 0.0883, 0.2242], ["B", "16g", 0.1278, 0.1592, 0.7448], ["C", "8e", 0.25, 0.4267, 0.25], ["C", "8f", 0, 0.0795, 0.7696], ["C", "16g", 0.1245, 0.1746, 0.2238]], "relaxed_in": "r²SCAN", "starting_structure": "a calculated one from the Materials Project", "slab": {"atoms": 120, "thickness_A": 15.4, "surface_cell": {"a": 7.2, "b": 10.33, "gamma": 84.3}}}, "ground_state": {"method": "r²SCAN", "program": "dft", "energy_above_hull_meV_per_atom": 0, "magnetic_order": "none"}, "notes_on_the_results": {"notes": ["The cut breaks 10.8 Mg–C (2.25 to 2.47 Å) and 8.1 B–C (1.57 to 1.59 Å) bonds per nm², besides 2.7 Mg–B (2.31 Å) contacts, for the two new faces together."]}, "run_times": {"this_property": ["The learned potential PET-OMat, first guess at the structure, which DFT may not use (40 atoms): 14 s on 4 vCPUs (AMD EPYC).", "The learned potential PET-OMat, screening and relaxations of candidate slabs, 5 runs: from 9 s (at most 128 atoms) to 11 min (at most 200 atoms, 5 faces) on 16 vCPUs (AMD EPYC), summing to 24 min.", "r²SCAN relaxation in a fixed cell, 10 runs (cell with vacuum): from 15 s (80 atoms, 9 k-points, 6 steps) to 8.0 min (240 atoms, 18 k-points, 5 steps) on 16 vCPUs, summing to 22 min.", "r²SCAN single point, 15 runs: from 11 s (80 atoms, 6 k-points, cell with vacuum) to 4.0 min (160 atoms, 32 k-points, cell with vacuum) on 16 vCPUs, summing to 19 min.", "r²SCAN single point (40 atoms, 30 k-points): 12 s on 4 vCPUs (AMD EPYC).", "HSE06 single point with band energies (40 atoms, 48 k-points, bands at 3 k-points): 1.8 min on 16 vCPUs (Intel Xeon).", "r²SCAN single point with band energies, 2 runs (40 atoms, bands at 1 k-point): 7 s (3×3×3 k-mesh) and 10 s (48 k-points) on 4 vCPUs (AMD EPYC).", "r²SCAN single point with band energies, 3 runs (bands at 17 k-points, cell with vacuum): from 73 s (120 atoms, 6 k-points) to 4.9 min (240 atoms, 32 k-points) on 16 vCPUs, summing to 8.4 min.", "HSE06 single point, 4 runs (cell with vacuum): from 71 s (80 atoms, 9 k-points) to 16 min (160 atoms, 6 k-points) on 16 vCPUs, summing to 24 min.", "Together these used 27 vCPU-hours.", "These runs were for 4 cuts of its faces together."]}}